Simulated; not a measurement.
{"formula": "AgCuFeF6", "space_group": "C2/c", "property": "effective masses", "method": {"name": "r²SCAN+U without spin–orbit coupling or phonons, as the bare bands' conductivity masses, averaged over each edge's carriers at 300 K", "program": "The DFT code and BoltzTraP2 26.3.1"}, "notes": ["A carrier's mass is the harmonic mean over directions.", "The distance to the next band is the least at one k-point, among the states within 0.1 eV of the edge.", "The moments are held in their order, which a real crystal may have lost at 300 K. Another order, even of nearly the same energy, can halve or double a heavy mass.", "Values are capped at 50 mₑ. A heavier mass is only rough, and the interpolation's noise can make it far too light.", "These masses can depend strongly on the U, and with the same U two codes differed by a quarter in one of our tests. Real carriers in such a crystal may hop as small polarons, which are left out.", "The remaining notes are on the crystal's structure and ground state.", "r²SCAN+U can choose the wrong magnetic order, or give one to a crystal that really has none."], "caution": "Some of these results are doubtful; see the notes after them.", "structure": {"cell": {"a": 5.482, "b": 8.914, "c": 10.154, "beta": 91.49}, "sites": [["Ag", "4a", 0, 0, 0], ["Cu", "4e", 0, 0.3313, 0.25], ["Fe", "4e", 0, 0.6687, 0.25], ["F", "8f", 0.1275, 0.4955, 0.3538], ["F", "8f", 0.1527, 0.192, 0.8663], ["F", "8f", 0.1896, 0.181, 0.3444]], "relaxed_in": "r²SCAN+U (U = 2.5 eV on Fe)", "starting_structure": "a calculated one from the Alexandria database"}, "values": {"electron_mass_mₑ": 44, "electron_masses_by_direction_mₑ": {"along [101]": 15, "at 28° from a": "over 50", "along b": "over 50"}, "electron_density_of_states_mass_mₑ": 25, "effective_density_of_conduction_states_at_300_K_per_cm3": 3.1e+21, "distance_to_the_next_conduction_band_of_its_spin_eV": 0.0, "hole_mass_mₑ": 14, "hole_masses_by_direction_mₑ": {"at 10° from [10−1]": 6.5, "along b": 29, "at 23° from [101]": 33}, "hole_density_of_states_mass_mₑ": 14, "effective_density_of_valence_states_at_300_K_per_cm3": 1.3e+21, "distance_to_the_next_valence_band_of_its_spin_eV": 0.0}, "ground_state": {"method": "r²SCAN+U", "program": "dft", "energy_above_hull_meV_per_atom": 41, "magnetic_order": "antiferromagnetic"}, "notes_on_the_results": {"notes": ["Electrons: 15.1 mₑ along [101], 790 at 28° from a and 2400 along b, with a harmonic mean of 44.1. Their density-of-states mass, with all bands and valleys, is 25.0 mₑ. At the edge's own wavevector, the next band of its spin lies 0.06 eV higher. Among the states within 0.1 eV of the edge, that vertical distance falls to zero.", "The gap of these bands, 1.05 eV, is well under HSE06's, 3.13, but HSE06 can overstate the gaps of such compounds, so either may be the nearer.", "The magnetic cell is twice as large as the crystal's primitive cell. That folds the bands, so the next band can be the same one, brought from another wavevector.", "The remaining notes are on the crystal's structure and ground state.", "The crystal's relaxation began in space group P-31c with 18 atoms in the primitive cell, and didn't keep that symmetry.", "The crystal has moments on Cu, which has no U, and in our tests on such compounds the gap in r²SCAN+U was typically a third of HSE06's."], "on_the_method": {"known_error": "We have no test on magnets or on bands as narrow as its electrons' and holes', whose masses depend strongly on the functional and the U, and whose real carriers often hop as small polarons."}}, "run_times": {"this_property": ["r²SCAN+U single point with band energies, 8 runs (36 atoms, 96 k-points, spin-polarised): from 51 s (bands at 2 k-points) to 2.9 min (bands at 230 k-points) on 16 vCPUs (AMD EPYC), summing to 17 min.", "BoltzTraP2, band interpolation and Boltzmann transport (36 atoms, 24 bands, 280 irreducible k-points): 11 s on 4 vCPUs (AMD EPYC).", "Together these used 4.6 vCPU-hours."]}}